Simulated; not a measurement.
{"formula": "Fe3NiB2", "space_group": "Fmm2", "property": "orbital make-up of the electronic states", "method": {"name": "r²SCAN, with Löwdin's projections of the states", "program": "our DFT code", "known_error": "In our tests on 61 crystals, our DFT code and VASP agreed within 0.05 eV on a centre and 1 point on a share nine times in ten, but another choice of orbitals often changes a share by 10 to 60% of itself, and typically moves a centre by 0.1 eV, or by 0.3 for an early metal's d and 0.7 for a metal's p."}, "notes": ["Our DFT code projects the states on free atoms' orbitals, made orthogonal by Löwdin's method, and our own script averages over energy, so counts and shares are approximate.", "A shell's centre is the mean energy of the middle 80% of its filled states, over all its element's atoms, and its marks are the means around their 10% and 90% points. Its count includes its share of the bonds, so a formally empty shell has one too.", "Energies are from the Fermi level, and states are counted down to −12 eV, or −17 for B 2p. A shell may have gaps between its marks, so its centre is a mean and needn't be a level. Weight in a distant band can pull a mark far out, and the centre too.", "Densities of states are of both spins, and are converged to about 5%, except beside narrow peaks and in dips. Those at the Fermi level are averaged over about 0.1 eV, so beside a steep edge they take in its tail.", "The rest of the states lies in shells that aren't named, such as most elements' outer s, or in no orbital, as between the atoms. Most metals' empty p shells aren't projected on, so their neighbours' counts and shares take in part of that weight.", "The remaining notes are on the crystal's structure and ground state.", "r²SCAN puts the magnetic metals Cr, Fe and Co too low in energy beside many of their compounds, so one that has been made can seem unstable, most of all where that element is among its competing phases.", "r²SCAN can give a metal moments that are too large, or that the real one lacks, and can choose the wrong order."], "structure": {"cell": {"a": 4.2, "b": 7.152, "c": 7.188}, "sites": [["Fe", "4a", 0, 0, 0], ["Fe", "8c", 0, 0.165, 0.3367], ["Ni", "4a", 0, 0, 0.6656], ["B", "8b", 0.25, 0.25, 0.0872]], "relaxed_in": "r²SCAN", "starting_structure": "a calculated one from the Open Quantum Materials Database"}, "values": {"filled_shells": {"Fe 3d": {"electrons_per_atom": 6.7, "centre_eV": -2.99, "lower_mark_eV": -5.4, "upper_mark_eV": -0.9}, "Ni 3d": {"electrons_per_atom": 8.7, "centre_eV": -2.78, "lower_mark_eV": -4.9, "upper_mark_eV": -1.0}, "B 2p": {"electrons_per_atom": 2.8, "centre_eV": -5.22, "lower_mark_eV": -9.0, "upper_mark_eV": -2.0}}, "states_at_the_fermi_level_per_eV_per_atom": 0.36, "mean_states_per_eV_per_atom_in_ranges_from_the_fermi_level": {"−1.5 to 0 eV": 0.69, "−0.3 to 0 eV": 0.4, "0 to 0.3 eV": 0.4, "0 to 1.5 eV": 0.65}, "shares_at_the_fermi_level_percent": {"Fe 3d": 64, "Ni 3d": 17, "B 2p": 11, "the rest": 8}, "states_at_the_fermi_level_per_eV_per_atom_of_its_element": {"Fe 3d": 0.47, "Ni 3d": 0.38, "B 2p": 0.12}}, "ground_state": {"method": "r²SCAN", "program": "our DFT code", "energy_above_hull_meV_per_atom": 21, "magnetic_order": "ferromagnetic"}, "notes_on_the_results": {"notes": ["Within 1.5 eV of the Fermi level the density of states, per eV and atom and averaged over about 0.1 eV, is highest (1.10) at the lower end of that range. Within 1.5 eV of the Fermi level it is lowest (0.36) at the Fermi level."]}, "run_times": {"this_property": ["Our DFT code, r²SCAN single point with density of states (6 atoms, 11×11×11 k-mesh, 20×20×20 k-mesh for the density of states, spin-polarised): 73 s on 16 vCPUs (AMD EPYC)."]}}